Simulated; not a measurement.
{"formula": "YMgCo", "space_group": "C2/m", "property": "magnetic ordering temperature, exchange couplings and magnons", "method": {"name": "r²SCAN linear response, with a classical Monte Carlo", "program": "The DFT code and UppASD 6.0.2"}, "notes": ["The spins are turned slightly, with all the electrons free to relax, and the energy is mapped on E = −Σ J e·e over pairs of unit vectors, so a positive J favours parallel spins.", "The Curie–Weiss temperature is much rougher than an ordering temperature, and can have the wrong sign where couplings compete.", "A coupling's neighbours are the number of such pairs that an atom of its first site has, on average.", "The remaining notes are on the crystal's structure and ground state.", "r²SCAN puts the magnetic metals Cr, Fe and Co too low in energy beside many of their compounds, so one that has been made can seem unstable, most of all where that element is among its competing phases.", "r²SCAN can give a metal moments that are too large, or that the real one lacks, and can choose the wrong order."], "caution": "Some of these results are doubtful; see the notes after them.", "values": {"neel_temperature_K": 386, "mean_field_temperature_K": 1100, "curie_weiss_temperature_K": 1030, "model_keeps_the_order": true, "magnon_bandwidth_meV": 1280, "mean_spins_with_what_they_induce_μB": {"Co": 0.9}, "chief_couplings": [{"pair": "Co–Co", "distance_Å": 2.23, "neighbours": 2, "spins": "parallel", "J_meV": 135.5}, {"pair": "Co–Co", "distance_Å": 3.83, "neighbours": 2, "spins": "parallel", "J_meV": -6.9}, {"pair": "Co–Co", "distance_Å": 4.67, "neighbours": 2, "spins": "opposed", "J_meV": -3.6}, {"pair": "Co–Co", "distance_Å": 7.8, "neighbours": 4, "spins": "parallel", "J_meV": 1.2}, {"pair": "Co–Co", "distance_Å": 7.8, "neighbours": 2, "spins": "opposed", "J_meV": -0.7}]}, "structure": {"cell": {"a": 13.108, "b": 3.833, "c": 5.314, "beta": 101.63}, "sites": [["Y", "4i", 0.1404, 0, 0.3302], ["Mg", "4i", 0.4194, 0, 0.2071], ["Co", "4i", 0.2351, 0, 0.892]], "relaxed_in": "r²SCAN", "starting_structure": "a calculated one from the Alexandria database"}, "ground_state": {"method": "r²SCAN", "program": "dft", "energy_above_hull_meV_per_atom": 70, "magnetic_order": "antiferromagnetic"}, "notes_on_the_results": {"notes": ["In this calculation it is a metal.", "All of one atom's couplings add up to: Co +283 meV. In such a sum each counts as positive where it favours this order. The model fades them out between 12 and 24 Å, and each sum is of the faded ones, though the chief couplings are given whole. In the model, parallel spins lie 8.7 meV per spin above this order, with the structure held.", "In the model this order is stable against every small turn, so no spiral, canting or other order lies lower.", "Moments this small change their size as they turn, which the model leaves out, so the temperatures may be wrong by a factor of two or more.", "The magnons are from linear spin-wave theory without anisotropy, and long waves travel at 32 km/s in the fastest direction. The long waves' speed in the slowest direction couldn't be settled. But the long waves depend too much on distant couplings for that to be given as a value. The higher magnons would be broadened by the electrons' spin flips. The model holds these small moments at a fixed size, so its magnons may be far off.", "The response is on a k-mesh of 400 points, with a smearing of 0.1 eV.", "A metal's distant couplings converge slowly. In our test on 142 metals of up to 16 atoms, by the force theorem, a k-mesh 1.5 times as fine, with the couplings faded out by 36 Å, changed the mean-field temperature by a median 1%. It changed those stiffnesses and magnon speeds that we would give as values by a median 3%, and one in ten by over 14%, and it reversed the order's stability against small turns in 9 of the metals.", "The remaining notes are on the crystal's structure and ground state.", "Another structure of this formula, one from Alexandria in space group Cmcm, lies 55 meV per atom below the crystal."]}, "run_times": {"this_property": ["r²SCAN single point (12 atoms, 60 k-points, spin-polarised, light settings): 21 s on 4 vCPUs (Intel Xeon).", "r²SCAN single point with exchange couplings (12 atoms, 400 k-points, spin-polarised): 5.5 min on 16 vCPUs (Intel Xeon).", "UppASD, classical Heisenberg Monte Carlo temperature scan with the model's ground state and spin waves (4 spins and 1,780 couplings per cell, supercells of some thousands of spins): 13 min on 2 vCPUs (AMD EPYC).", "Together these used 1.9 vCPU-hours."]}}